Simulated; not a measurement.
{"formula": "Pt3InO6", "space_group": "Cmmm", "property": "plasma frequency and Fermi velocity", "method": {"name": "r²SCAN", "program": "The DFT code and BoltzTraP2 26.3.1", "known_error": "In our tests on 28 metals, its plasma frequencies missed the measured ones by 13% in the median and were mostly too high, most of all in the magnets Fe and FeSn, at 1.7 and 2.6 times the measured."}, "notes": ["BoltzTraP2 interpolated the bands from 312 irreducible k-points. The sums over the Fermi surface are at 300 K, without spin–orbit coupling. The plasma frequency is Drude's, unscreened. All electrons are taken to have one mean free path λ, which isn't calculated. Correlations that make electrons heavier are left out."], "structure": {"cell": {"a": 6.993, "b": 9.954, "c": 3.416}, "sites": [["Pt", "2a", 0, 0, 0], ["Pt", "4f", 0.25, 0.25, 0.5], ["In", "2b", 0.5, 0, 0], ["O", "4j", 0, 0.3514, 0.5], ["O", "8p", 0.213, 0.1302, 0]], "relaxed_in": "r²SCAN", "starting_structure": "a calculated one from the Alexandria database"}, "values": {"plasma_frequency_eV": 2.17, "rms_fermi_velocity_1e5_m_per_s": 2.81, "resistivity_times_mean_free_path_1e-16_ohm_m2": 32.1, "lowest_plasma_frequency_eV": 1.08, "highest_plasma_frequency_eV": 3.4, "resistivity_times_mean_free_path_along_best_axis_1e-16_ohm_m2": 14.2, "resistivity_times_mean_free_path_along_worst_axis_1e-16_ohm_m2": 101}, "ground_state": {"method": "r²SCAN", "program": "dft", "energy_above_hull_meV_per_atom": 81, "magnetic_order": "none"}, "notes_on_the_results": {"notes": ["The plasma frequency is 3.40 eV along c, 1.19 along b and 1.08 along a, with a root mean square of 2.17. On their own k-mesh, these sums have 0.27 states per eV and atom at the Fermi level.", "The resistivity times λ is 14.2 × 10⁻¹⁶ Ω m² along c, 75.5 along b and 101 along a, with a harmonic mean of 32.1."]}, "run_times": {"this_property": ["r²SCAN single point with band energies (10 atoms, 384 k-points, bands at 112 k-points): 15 s on 4 vCPUs (AMD EPYC).", "r²SCAN single point with band energies, 2 runs (10 atoms, 384 k-points): 8 s (bands at 312 k-points) and 12 s (bands at 320 k-points) on 16 vCPUs (AMD EPYC).", "BoltzTraP2, band interpolation and Boltzmann transport, 2 runs (10 atoms, 3 bands): 3 s (112 irreducible k-points) and 3 s (312 irreducible k-points) on 4 vCPUs (AMD EPYC).", "Together these used 6.7 vCPU-minutes."]}}